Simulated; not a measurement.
{"title": "Next cycle's ligand exchange, on α-cristobalite SiO₂(101) with 4.9 single silanols per nm²: first BCl₃ binds at O–H and loses Cl as HCl; then H₂O replaces the grafted group's Cl with OH, releasing HCl (twice); and in this step ZrCl₄ binds at the grafted group's O–H and loses Cl as HCl", "sort": "next cycle's ligand exchange", "process": "Steps of this sort occur in a precursor's half-cycle of atomic layer deposition. These molecules and this surface are one of many combinations that were calculated for comparison, and need not be a working process.", "equation": "B–O–H* + ZrCl₄ → B–O–ZrCl₃* + HCl", "notation": "A star marks what is bound to the surface. The atoms before a grafted atom count the surface's hydrogens that its ligands have taken, and it may be bonded to more.", "surface": "α-cristobalite SiO₂(101) with 4.9 single silanols per nm², carrying the product of O–H* + BCl₃ → O–BCl₂* + HCl, and then of O–BCl₂* + H₂O → O–BCl(OH)* + HCl, and then of O–BCl(OH)* + H₂O → O–B(OH)₂* + HCl. Its B atom is bonded to one O of the face's own", "molecules": ["BCl₃, boron trichloride", "H₂O, water", "ZrCl₄, zirconium tetrachloride", "HCl, hydrogen chloride"], "series": [{"series": "on α-cristobalite SiO₂(101) with 4.9 single silanols per nm²: first BCl₃ binds at O–H and loses Cl as HCl; then H₂O replaces the grafted group's Cl with OH, releasing HCl (twice); and in this step MCl₄ binds at the grafted group's O–H and loses Cl as HCl", "what_changes": "the central atom M", "here": "Zr"}, {"series": "on α-cristobalite SiO₂(101) with 4.9 single silanols per nm²: first BCl₃ binds at O–H and loses Cl as HCl; then H₂O replaces the grafted group's Cl with OH, releasing HCl (twice); and in this step ZrL₄ binds at the grafted group's O–H and loses L as HL", "what_changes": "the ligand L", "here": "Cl"}, {"series": "on α-cristobalite SiO₂(101) with 4.9 single silanols per nm², at a grafted M–OH: ZrCl₄ binds at O–H and loses Cl as HCl", "what_changes": "the hydroxide or amide that is grafted beneath", "here": "B(OH)₂"}], "method": {"slab": "The slab was cut from the bulk crystal, with two sheets of tetrahedra. Its lowest layers are held at the bulk's places, and their cut bonds are capped with H. Its top was annealed with the learned potential PET-MAD-S 1.6, and r²SCAN+rVV10 then chose among several forms. The cell has r²SCAN+rVV10's own lattice constants. For this record DFT relaxed all but the 40 held atoms of the slab's 116 (BSi₃₂H₁₇O₆₆), in a periodic cell of 12.86 by 12.86 Å at 99° (1.63 nm²) that is 25 Å high. Any DFT that went into making the slab beforehand, as for its lattice constants, was done in our DFT code, another plane-wave PAW code.", "dft": "Plane-wave PAW DFT in VASP 6.6.1, with a cutoff of 500 eV, the Γ point alone, Gaussian smearing of 0.01 eV and a dipole correction. Each gas is one molecule in a box, at the same cutoff. The PAW datasets are VASP's B_GW, Cl_h, H_GW, O_GW_new, Si and Zr_sv_GW, whose projectors are applied in real space on slabs. Structures were converged on r²SCAN+rVV10's own forces, to 0.03 eV/Å unless a doubt says otherwise, by our optimiser, in which a learned potential only chooses the next point, or for some of this step's minima by a preconditioned L-BFGS on DFT's forces alone. Each energy is then a single point from a fresh start, with its total moment held at a whole number. Where a closed shell on a slab had orbitals that polarise easily, or a narrow gap, a start with opposed moments was tried too, and a triplet if that won, if the gap was narrow or, in r²SCAN+rVV10, if one atom had filled and empty levels close together. A molecule with a small gap was tried at other total moments. Other methods began from r²SCAN+rVV10's moments, and on a slab kept an open shell's total. The lowest state is given, and that search can miss a lower one. The values in HSE06-D3(BJ), rev-vdW-DF2 and RPBE are such single points on r²SCAN+rVV10's structures, and not those methods' own minima or saddles. RPBE has no dispersion term, so can put a state that dispersion binds, as it does a large adsorbed molecule, far too high. Short launches in RPBE start each run, seed its spins, and print the charges of r²SCAN+rVV10's orbitals, which they then hold still. Their energies and forces, of which VASP can warn, aren't used.", "search": "Paths were searched with the potential PET-MAD (PET-MAD-S 1.6, learned from r²SCAN without spin), with D3(BJ) added. From 6 choices of reacting atoms it relaxed 224 poses with the bonds half made, tried to climb from 32 of them to saddles, and drove the bonds from 20 other starts, and found 43 paths, repeats included. The choices were of these sorts: at an OH bonded to one B, with that group's own hydrogen; at an OH bonded to one B, with the proton of a neighbour, an OH bonded to one B. A second learned potential made 162 further searches for saddles and relaxed 200 poses of the adsorbed gas. The path that is given began as the second potential's proposal. 5 of the lowest paths were then tried in DFT. The record gives one that runs downhill from the gas if there is one, and otherwise the lowest, preferring those without side reactions. Each saddle has a negative curvature in DFT, and was followed down on both sides. A lower path, or another reaction altogether, may exist. Any barrier between the gas and the path's start wasn't searched for in DFT. For the adsorbed gas, DFT also began from a like step's form, with this step's elements put in and relaxed on a learned potential.", "zero_point_terms": "They are harmonic, from the vibrations of 8 atoms at and around the reacting bonds, with all the others held. Each is for r²SCAN+rVV10's own states, and needn't suit a method whose value is between others. DFT's are from central differences of 0.03 Å, which soften the turning of an X–H, so that a free H₂'s or HF's reads up to about 200i cm⁻¹. "}, "known_errors": ["This sort of step missed our check against measurements. Against 4 measured apparent activation energies, of silanes with silica's OH and of water with Al–CH₃, with zero-point terms added, r²SCAN+rVV10 was off by 0.27 eV on average (31% of their mean size), and too low in 2. On the same structures the error was 0.26 eV (30%) in HSE06-D3(BJ), 0.28 eV (33%) in rev-vdW-DF2, 0.48 eV (56%) in RPBE. Of 5 differences over 0.3 eV between those cases, r²SCAN+rVV10 had the right sign in 3, and was off by 0.45 eV (55%) on average. One reference was measured in supercritical CO₂, and one is our slope through two measured rates. No barrier of a metal precursor, or on a nitride, was checked. As a rough test of energies, one molecule's ligand exchanges in r²SCAN+rVV10 released this share of a whole cycle's measured heat, which includes the film's condensation: 72% for Al₂O₃. These checks, and any counts of repeated searches, are from calculations in our DFT code, another code. On our DFT code's structures for 81 cases, VASP's barriers and energies differed from that code's by a mean 0.016 eV in r²SCAN+rVV10 (1.4% of their mean size), by 0.009 eV or less in HSE06-D3(BJ) and RPBE (under 1%), and by 0.031 eV in rev-vdW-DF2 (3%). In the 38 quickest of 64 cases that were repeated whole, r²SCAN+rVV10's values differed by a median 0.013 eV (1%). But three of those searches ended with another path or site, and had values up to fourfold, or 1.5 eV, apart.", "In 97 random steps of this kind, searched with one potential, a second search with twice the tries found a path more than 0.1 eV lower, or one with no barrier, in 16, where barriers averaged 0.9 eV. Three slower ones hadn't ended, and neither search can find a mechanism that wasn't among its routes.", "In our DFT code, a finer k-mesh moved barriers and reaction energies by under 0.01 eV on average (under 1%), and by 0.17 eV at most.", "Energies are electronic ones, extrapolated to no smearing, with no zero-point, thermal or entropy terms and no spin–orbit coupling. They hold for this slab and coverage, and the slab's size wasn't varied for this case."], "reacting_bonds": {"site_and_mechanism": "at an OH bonded to one B, with that group's own hydrogen", "bonds_to_form": ["H114–Cl119", "Zr117–O112"], "bonds_to_break": ["O112–H114"], "bonds_free_to_break_or_stay": ["Zr117–Cl119"]}, "outcome": "One saddle was found on the path. The path's largest rise is from the adsorbed complex to the products apart.", "values": [{"quantity": "barrier", "definition": "The energy of the saddle less that of the adsorbed complex. The path itself starts 0.20 eV above the latter, and no barrier between those two was calculated.", "eV": {"r²SCAN+rVV10": 0.9, "HSE06-D3(BJ)": 0.93, "rev-vdW-DF2": 0.78, "RPBE": 0.8}, "agreement": "The slab's 3 methods with dispersion span 0.15 eV, or 17% of r²SCAN+rVV10's value.", "zero_point_term_to_add_eV": {"r²SCAN+rVV10": -0.15}}, {"quantity": "saddle's energy from the gas", "definition": "The energy of the saddle less that of the reactants apart. It's negative where the saddle lies below the gas's level.", "eV": {"r²SCAN+rVV10": -0.39, "HSE06-D3(BJ)": -0.36, "rev-vdW-DF2": -0.29, "RPBE": 0.82}, "agreement": "The slab's 3 methods with dispersion agree on the sign, and span 0.10 eV, or 26% of r²SCAN+rVV10's value. RPBE, without dispersion, has the opposite sign to r²SCAN+rVV10.", "zero_point_term_to_add_eV": {"r²SCAN+rVV10": -0.13}}, {"quantity": "reverse barrier", "definition": "The energy of the saddle less that of the path's end.", "eV": {"r²SCAN+rVV10": 0.27, "HSE06-D3(BJ)": 0.32, "rev-vdW-DF2": 0.26, "RPBE": 0.34}, "agreement": "The slab's 3 methods with dispersion span 0.06 eV, or 22% of r²SCAN+rVV10's value.", "zero_point_term_to_add_eV": {"r²SCAN+rVV10": -0.06}}, {"quantity": "largest rise", "definition": "Each method's own largest rise from one state to a later one, between the reactants and the products, among the states that it calculated. In r²SCAN+rVV10 it's from the adsorbed complex to the products apart.", "eV": {"r²SCAN+rVV10": 1.24, "HSE06-D3(BJ)": 1.15, "rev-vdW-DF2": 1.06, "RPBE": 0.82}, "agreement": "The slab's 3 methods with dispersion span 0.18 eV, or 15% of r²SCAN+rVV10's value.", "zero_point_term_to_add_eV": {"r²SCAN+rVV10": -0.16}}, {"quantity": "adsorption energy", "definition": "The energy of the adsorbed complex less that of the reactants apart. It's negative where the gas binds, before it reacts. Only places near the reacting sites were searched.", "eV": {"r²SCAN+rVV10": -1.29, "HSE06-D3(BJ)": -1.29, "rev-vdW-DF2": -1.07, "RPBE": 0.02}, "agreement": "The slab's 3 methods with dispersion agree on the sign, and span 0.22 eV, or 17% of r²SCAN+rVV10's value.", "zero_point_term_to_add_eV": {"r²SCAN+rVV10": 0.02}}, {"quantity": "reaction energy", "definition": "The energy of the products apart less that of the reactants apart. It's negative where the step releases energy. The surface after was relaxed from this path's end, and may not be in its lowest form.", "eV": {"r²SCAN+rVV10": -0.05, "HSE06-D3(BJ)": -0.14, "rev-vdW-DF2": -0.01, "RPBE": 0.43}, "agreement": "The slab's 3 methods with dispersion agree on the sign, and span 0.13 eV. RPBE, without dispersion, has the opposite sign to r²SCAN+rVV10.", "zero_point_term_to_add_eV": {"r²SCAN+rVV10": -0.14}}, {"quantity": "reaction energy to the lowest product found", "definition": "The same equation's energy, to the lowest product of a separate search over sites and conformers, which a learned potential proposed and DFT relaxed. No path to that product was calculated. This case's series take this value. Its route or site, before it relaxed: at an OH bonded to one B, with the proton of a neighbour, an OH bonded to one B. In it O112 is bonded to B111 and Zr117; H114 is bonded to O115; O115 is bonded to H114, B111 and Zr117; Zr117 is bonded to O112, Cl121, Cl118, O115, O104 and Cl120.", "eV": {"r²SCAN+rVV10": -0.34, "HSE06-D3(BJ)": -0.37, "rev-vdW-DF2": -0.26, "RPBE": 0.33}, "agreement": "The slab's 3 methods with dispersion agree on the sign, and span 0.11 eV, or 32% of r²SCAN+rVV10's value. RPBE, without dispersion, has the opposite sign to r²SCAN+rVV10."}, {"quantity": "reaction energy before anything leaves", "definition": "The energy of the path's end less that of the reactants apart.", "eV": {"r²SCAN+rVV10": -0.66, "HSE06-D3(BJ)": -0.68, "rev-vdW-DF2": -0.55, "RPBE": 0.48}, "agreement": "The slab's 3 methods with dispersion agree on the sign, and span 0.13 eV, or 20% of r²SCAN+rVV10's value. RPBE, without dispersion, has the opposite sign to r²SCAN+rVV10.", "zero_point_term_to_add_eV": {"r²SCAN+rVV10": -0.07}}, {"quantity": "desorption energy of what leaves", "definition": "The energy of the products apart less that of the path's end. It includes the surface's relaxation afterwards, and no barrier to it was searched for.", "eV": {"r²SCAN+rVV10": 0.61, "HSE06-D3(BJ)": 0.54, "rev-vdW-DF2": 0.54, "RPBE": -0.05}, "agreement": "The slab's 3 methods with dispersion agree on the sign, and span 0.07 eV, or 11% of r²SCAN+rVV10's value. RPBE, without dispersion, has the opposite sign to r²SCAN+rVV10.", "zero_point_term_to_add_eV": {"r²SCAN+rVV10": -0.07}}], "rate_constants": {"about": "log₁₀ of rates in s⁻¹ over one saddle at one site, by harmonic transition-state theory. Each takes its method's energies, and r²SCAN+rVV10's quantum vibrations of the atoms that the zero-point terms cover, with those under 50 cm⁻¹ raised to that. The spread is that of the methods with dispersion. It isn't the whole error, since tunnelling, other paths, anharmonic motion and the other atoms' entropy are left out. None is given where a barrier is too low for the theory, or from a molecule that the method binds by under 3kT. They haven't been checked against measurements, and aren't rates of growth or etching.", "tables": [{"of": "From the gas over the saddle. It's for a free site and an ideal gas at 1 Torr, and holds while adsorbed molecules mostly desorb again. None is given where they would mostly fill the site. The products lie above this saddle, so the whole step can be far slower.", "rates": [{"celsius": 200, "log10_per_second": {"r²SCAN+rVV10": null, "HSE06-D3(BJ)": null, "rev-vdW-DF2": 4.4, "RPBE": -7.4}}, {"celsius": 300, "log10_per_second": {"r²SCAN+rVV10": null, "HSE06-D3(BJ)": 4.3, "rev-vdW-DF2": 3.8, "RPBE": -6.0}}, {"celsius": 400, "log10_per_second": {"r²SCAN+rVV10": 4.0, "HSE06-D3(BJ)": 3.8, "rev-vdW-DF2": 3.3, "RPBE": -5.0}, "spread_in_decades": 0.7}]}, {"of": "From the adsorbed complex over the saddle. The molecule can desorb instead, so this doesn't rank gases by how readily they react. The products lie above this saddle, so the whole step can be far slower.", "rates": [{"celsius": 100, "log10_per_second": {"r²SCAN+rVV10": 2.5, "HSE06-D3(BJ)": 2.0, "rev-vdW-DF2": 4.1, "RPBE": null}, "spread_in_decades": 2.1}, {"celsius": 200, "log10_per_second": {"r²SCAN+rVV10": 4.7, "HSE06-D3(BJ)": 4.3, "rev-vdW-DF2": 5.9, "RPBE": null}, "spread_in_decades": 1.6}, {"celsius": 300, "log10_per_second": {"r²SCAN+rVV10": 6.1, "HSE06-D3(BJ)": 5.8, "rev-vdW-DF2": 7.1, "RPBE": null}, "spread_in_decades": 1.3}, {"celsius": 400, "log10_per_second": {"r²SCAN+rVV10": 7.1, "HSE06-D3(BJ)": 6.8, "rev-vdW-DF2": 7.9, "RPBE": null}, "spread_in_decades": 1.1}]}, {"of": "Backwards from the path's end over the saddle. The molecule can desorb instead, so this doesn't rank gases by how readily they react.", "rates": [{"celsius": 100, "log10_per_second": {"r²SCAN+rVV10": 9.6, "HSE06-D3(BJ)": 9.0, "rev-vdW-DF2": 9.8, "RPBE": null}, "spread_in_decades": 0.8}, {"celsius": 200, "log10_per_second": {"r²SCAN+rVV10": 10.3, "HSE06-D3(BJ)": 9.8, "rev-vdW-DF2": 10.4, "RPBE": null}, "spread_in_decades": 0.6}, {"celsius": 300, "log10_per_second": {"r²SCAN+rVV10": 10.7, "HSE06-D3(BJ)": 10.3, "rev-vdW-DF2": 10.8, "RPBE": null}, "spread_in_decades": 0.5}, {"celsius": 400, "log10_per_second": {"r²SCAN+rVV10": 11.0, "HSE06-D3(BJ)": 10.6, "rev-vdW-DF2": 11.1, "RPBE": null}, "spread_in_decades": 0.5}]}]}, "notes": ["HSE06-D3(BJ)'s exact exchange is on VASP's coarser grid (PRECFOCK = Fast). "], "states": {"about": "All of these are r²SCAN+rVV10's, unless a key names another method. An atom's number is its place in the cell, and a bonded neighbour is any atom within about 1.3 times the sum of the covalent radii, which at a saddle can be a mere contact. Energies count from the surface before the step, with any arriving gas far away. An imaginary wavenumber is from DFT's curvature along a direction that the optimiser's model gave, so its size is roughly a lower limit. Stiff vibrations are the harmonic ones above 1300 cm⁻¹, of the atoms around the reacting bonds alone. A slab's gap and edges are those of the whole thin slab at its k-points, surface states and underside included, so they aren't the material's own. Where a molecule has no bound empty level, its LUMO is a state of its box. The dipole is the whole cell's, and is positive where its positive end is on top. Bader's charges are from VASP's smooth valence density, in basins that critic2 found, and in tests lay up to 0.23 e from those of our DFT code (about 6% of Si's, and 10% of H's). ", "in_order": [{"state": "the surface before the step", "is": "a minimum", "lengths_Å": {"O112–H114": 0.96}, "stiff_vibrations_per_cm": [1346, 3808], "bonded_neighbours_Å": {"O112": "H114 0.96, B111 1.37", "H114": "O112 0.96"}, "bader_charges_e": {"O112": -1.44, "H114": 0.67}, "gap_eV": {"r²SCAN+rVV10": 6.63, "HSE06-D3(BJ)": 7.7}, "band_edges_from_the_vacuum_eV": {"r²SCAN+rVV10": {"highest_filled": -8.05, "lowest_empty": -1.42}, "HSE06-D3(BJ)": {"highest_filled": -8.97, "lowest_empty": -1.27}}, "dipole_e_Å": 0.03}, {"state": "the arriving gas", "is": "a molecule of ZrCl₄", "lengths_Å": {"Zr117–Cl119": 2.32}, "bonded_neighbours_Å": {"Zr117": "Cl120 2.32, Cl119 2.32, Cl118 2.32, Cl121 2.32", "Cl119": "Zr117 2.32"}, "bader_charges_e": {"Zr117": 2.34, "Cl119": -0.59}, "homo_lumo_gap_eV": {"r²SCAN+rVV10": 5.3, "HSE06-D3(BJ)": 6.2}}, {"state": "the adsorbed complex", "is": "a minimum off the path, the lowest that was found with the gas whole, which may lie at another site", "energy_eV": -1.29, "lengths_Å": {"Zr117–Cl119": 2.5, "Zr117–O105": 2.36, "Zr117–O115": 2.38}, "stiff_vibrations_per_cm": [1423, 3492], "bonded_neighbours_Å": {"O105": "H113 0.98, Si82 1.66, Zr117 2.36", "O115": "H116 0.98, B111 1.40, Zr117 2.38", "Zr117": "Cl118 2.33, Cl121 2.35, Cl120 2.39, Cl119 2.50, O105 2.36, O115 2.38", "Cl119": "Zr117 2.50"}, "bader_charges_e": {"O105": -1.5, "O115": -1.47, "Zr117": 2.46, "Cl119": -0.68, "sum over the atoms from the gas": -0.03}, "gap_eV": {"r²SCAN+rVV10": 4.68, "HSE06-D3(BJ)": 5.6}, "dipole_e_Å": -0.69, "other_bonds_since_the_reactants": "O105–Zr117 and O115–Zr117 formed"}, {"state": "the path's start", "is": "a minimum", "energy_eV": -1.09, "lengths_Å": {"H114–Cl119": 2.69, "Zr117–O112": 2.34, "O112–H114": 0.98, "Zr117–Cl119": 2.39}, "stiff_vibrations_per_cm": [3457], "bonded_neighbours_Å": {"O112": "H114 0.98, B111 1.42, Zr117 2.34", "H114": "O112 0.98", "Zr117": "O105 2.31, O112 2.34, Cl121 2.34, Cl120 2.37, Cl119 2.39, Cl118 2.49", "Cl119": "Zr117 2.39"}, "bader_charges_e": {"O112": -1.49, "H114": 0.7, "Zr117": 2.47, "Cl119": -0.62, "sum over the atoms from the gas": -0.05}, "gap_eV": {"r²SCAN+rVV10": 4.73, "HSE06-D3(BJ)": 5.65}, "dipole_e_Å": -0.57, "other_bonds_since_the_reactants": "O105–Zr117 formed"}, {"state": "the saddle", "is": "a saddle", "energy_eV": -0.39, "lengths_Å": {"H114–Cl119": 1.42, "Zr117–O112": 2.1, "O112–H114": 1.43, "Zr117–Cl119": 2.73}, "angles_deg": {"O112–H114–Cl119": 146, "Zr117–Cl119–H114": 63, "H114–O112–Zr117": 85, "Cl119–Zr117–O112": 67}, "imaginary_wavenumber_per_cm": 428, "stiff_vibrations_per_cm": [1548], "bonded_neighbours_Å": {"O112": "B111 1.37, Zr117 2.10", "H114": "Cl119 1.42", "Zr117": "O112 2.10, O105 2.29, Cl121 2.34, Cl120 2.38, Cl118 2.39, Cl119 2.73", "Cl119": "H114 1.42, Zr117 2.73"}, "bader_charges_e": {"O112": -1.46, "H114": 0.49, "Zr117": 2.5, "Cl119": -0.51}, "gap_eV": {"r²SCAN+rVV10": 4.78, "HSE06-D3(BJ)": 5.72}, "dipole_e_Å": -0.45, "other_bonds_since_the_reactants": "O105–Zr117 formed"}, {"state": "the path's end", "is": "a minimum", "energy_eV": -0.66, "lengths_Å": {"H114–Cl119": 1.33, "Zr117–O112": 2.0, "O112–H114": 2.92, "Zr117–Cl119": 2.86}, "stiff_vibrations_per_cm": [1356, 2287], "bonded_neighbours_Å": {"O112": "B111 1.34, Zr117 2.00", "H114": "Cl119 1.33", "Zr117": "O112 2.00, O105 2.33, Cl121 2.35, Cl118 2.39, Cl120 2.40, Cl119 2.86", "Cl119": "H114 1.33, Zr117 2.86"}, "bader_charges_e": {"O112": -1.47, "H114": 0.42, "Zr117": 2.51, "Cl119": -0.41}, "gap_eV": {"r²SCAN+rVV10": 4.73, "HSE06-D3(BJ)": 5.68}, "dipole_e_Å": -0.61, "other_bonds_since_the_reactants": "O105–Zr117 formed"}, {"state": "the surface after the step", "is": "a minimum", "lengths_Å": {"Zr117–O112": 1.95}, "stiff_vibrations_per_cm": [1314], "bonded_neighbours_Å": {"O112": "B111 1.36, Zr117 1.95", "Zr117": "O112 1.95, O105 2.36, Cl121 2.35, Cl120 2.35, Cl118 2.40"}, "bader_charges_e": {"O112": -1.44, "Zr117": 2.49}, "gap_eV": {"r²SCAN+rVV10": 4.95, "HSE06-D3(BJ)": 5.88}, "band_edges_from_the_vacuum_eV": {"r²SCAN+rVV10": {"highest_filled": -8.19, "lowest_empty": -3.24}, "HSE06-D3(BJ)": {"highest_filled": -8.82, "lowest_empty": -2.94}}, "dipole_e_Å": -0.45, "other_bonds_since_the_reactants": "O105–Zr117 formed"}, {"state": "the leaving gas", "is": "a molecule of HCl", "lengths_Å": {"H114–Cl119": 1.28}, "stiff_vibrations_per_cm": [2974], "bonded_neighbours_Å": {"H114": "Cl119 1.28", "Cl119": "H114 1.28"}, "bader_charges_e": {"H114": 0.3, "Cl119": -0.3}, "homo_lumo_gap_eV": {"r²SCAN+rVV10": 7.79, "HSE06-D3(BJ)": 8.31}}]}, "structures": {"about": "Positions in Å of the reacting groups and the atoms that hold them, with the vacuum along +z. The slab is periodic in its plane, so two bonded atoms may be printed a cell apart. The minima and saddles are r²SCAN+rVV10's.", "the path's start": "O105 1.21 14.45 14.02; B111 1.57 11.31 15.03; O112 2.32 12.32 15.68; H114 3.22 12.38 15.28; Zr117 1.53 14.43 16.31; Cl118 -0.53 13.06 16.08; Cl119 3.80 14.95 15.77; Cl120 0.53 16.58 16.18; Cl121 1.74 14.10 18.62", "the saddle": "O105 1.15 14.40 14.02; B111 1.91 11.38 14.97; O112 2.13 12.50 15.73; H114 3.34 13.25 15.59; Zr117 1.28 14.33 16.31; Cl118 -0.90 13.36 16.35; Cl119 3.93 14.54 15.69; Cl120 0.87 16.66 15.96; Cl121 1.77 14.31 18.60", "the path's end": "O105 1.19 14.43 14.08; B111 1.86 11.41 14.97; O112 1.70 12.43 15.82; H114 4.47 13.13 15.24; Zr117 1.44 14.33 16.39; Cl118 -0.94 14.24 16.60; Cl119 4.21 14.36 15.68; Cl120 1.76 16.68 16.04; Cl121 2.07 14.15 18.65"}, "run_times": ["search for the lowest product with the learned potential PET-MAD and D3(BJ), 4 runs (116 to 121 atoms): 364 to 541 s each on 16 vCPUs (AMD EPYC, Intel Xeon).", "first guesses at the step's saddles with the learned potential PET-MAD and D3(BJ), 4 runs (116 to 121 atoms): 339 to 498 s each on 16 vCPUs (AMD EPYC).", "relaxations with a learned potential, and not DFT, 5 runs (114 to 121 atoms): 33 to 71 s each on one shared H100.", "checks of the proposed structures with the learned potential PET-MAD and D3(BJ), 5 runs (116 to 121 atoms): 27 to 645 s each on 8 vCPUs (AMD EPYC, Intel Xeon).", "r²SCAN+rVV10 relaxation in VASP, with the learned potential PET-MAD choosing the steps, 26 runs (112 to 121 atoms): 230 to 1,500 s each on 32 vCPUs (AMD EPYC, Intel Xeon).", "r²SCAN+rVV10 single point in VASP, after a rough start in RPBE, 30 runs (112 to 121 atoms): 189 to 1,094 s each on 32 vCPUs (AMD EPYC, Intel Xeon).", "r²SCAN+rVV10 relaxation of a molecule in VASP, with the learned potential PET-MAD choosing the steps, 4 runs (2 to 5 atoms): 59 to 318 s each on 8 vCPUs (AMD EPYC, Intel Xeon).", "r²SCAN+rVV10 single point of a molecule in VASP, after a rough start in RPBE, 4 runs (2 to 5 atoms): 86 to 165 s each on 8 vCPUs (AMD EPYC, Intel Xeon).", "search for the step's paths with the learned potential PET-MAD and D3(BJ) (121 atoms): 5,077 s on 16 vCPUs (AMD EPYC).", "searches for saddles and their ends with a learned potential, and not DFT, 3 runs (121 atoms): 25 to 183 s each on one shared H100.", "turning groups about their bonds, with no energies: 2 s on 4 vCPUs (Intel Xeon).", "r²SCAN+rVV10 search for saddles and their ends in VASP, with the learned potential PET-MAD choosing the steps (121 atoms): 9,239 s on 32 vCPUs (AMD EPYC).", "r²SCAN+rVV10 relaxation in VASP, by a preconditioned L-BFGS (121 atoms): 903 s on 32 vCPUs (AMD EPYC).", "rev-vdW-DF2 single point in VASP, after a rough start in RPBE, 7 runs (116 to 121 atoms): 196 to 941 s each on 16 vCPUs (AMD EPYC, Intel Xeon).", "RPBE single point in VASP, after a rough start in RPBE, 7 runs (116 to 121 atoms): 144 to 598 s each on 16 vCPUs (AMD EPYC, Intel Xeon).", "HSE06-D3(BJ) single point in VASP, after a rough start in RPBE, 7 runs (116 to 121 atoms): 328 to 2,518 s each on 32 vCPUs (AMD EPYC, Intel Xeon).", "rev-vdW-DF2 single point of a molecule in VASP, after a rough start in RPBE, 2 runs (2 to 5 atoms): 27 to 103 s each on 8 vCPUs (AMD EPYC).", "RPBE single point of a molecule in VASP, after a rough start in RPBE, 2 runs (2 to 5 atoms): 16 to 34 s each on 8 vCPUs (AMD EPYC).", "HSE06-D3(BJ) single point of a molecule in VASP, after a rough start in RPBE, 2 runs (2 to 5 atoms): 25 to 48 s each on 8 vCPUs (AMD EPYC).", "r²SCAN+rVV10 force constants by finite differences in VASP, 6 runs (116 to 121 atoms): 1,857 to 6,239 s each on 32 vCPUs (AMD EPYC, Intel Xeon).", "r²SCAN+rVV10 force constants by finite differences in VASP, 2 runs (2 to 5 atoms): 243 to 1,954 s each on 8 vCPUs (AMD EPYC)."]}